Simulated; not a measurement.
{"formula": "CsNiPdF6", "space_group": "C2", "property": "refractive index and optical absorption", "method": {"name": "r²SCAN+U by independent particles, moved to HSE06's gap, without excitons, local fields, phonons or spin–orbit coupling", "program": "dft", "known_error": "We have no test on magnets, and in our tests on 54 other crystals with direct gaps over 1.2 eV, it missed the refractive index measured below the gap by 3% on average."}, "notes": ["The onsets share the error of HSE06's gap. In our tests on 44 magnetic insulators of 3d metals, HSE06 missed the measured gap, mostly an edge of absorption, by 0.7 eV on average, and was usually too wide.", "Coordinates of k are in the reciprocal axes of the conventional cell.", "The remaining notes are on the crystal's structure and ground state.", "r²SCAN+U can choose the wrong magnetic order, or give one to a crystal that really has none."], "caution": "Some of these results are doubtful; see the notes after them.", "structure": {"cell": {"a": 5.424, "b": 9.185, "c": 6.628, "beta": 90.75}, "sites": [["Cs", "2a", 0, 0, 0], ["Ni", "2b", 0, 0.6653, 0.5], ["Pd", "2b", 0, 0.3296, 0.5], ["F", "4c", 0.1366, 0.4914, 0.6606], ["F", "4c", 0.1691, 0.8034, 0.6806], ["F", "4c", 0.179, 0.1796, 0.6577]], "relaxed_in": "r²SCAN+U (U = 2.4 eV on Ni)", "starting_structure": "a calculated one from the Alexandria database"}, "values": {"refractive_index_at_long_wavelengths": 1.56, "electronic_permittivity": 2.43, "refractive_index_at_589_nm": 1.59, "refractive_index_at_589_nm_by_polarisation": {"at 15° from c": 1.54, "at 16° from a": 1.6, "along b": 1.63}, "birefringence_at_long_wavelengths": 0.072, "birefringence_at_589_nm": 0.084, "abbe_number": 20, "onset_of_direct_absorption_at_1_per_μm_eV": 2.86, "onset_above_band_gap_eV": 0.04, "onset_of_direct_absorption_at_10_per_μm_eV": 4.49, "direct_absorption_at_589_nm_per_μm": 0, "efficiency_of_an_ideal_solar_cell_0.5_μm_thick_by_direct_absorption_percent": 2.4}, "ground_state": {"method": "r²SCAN+U", "program": "dft", "energy_above_hull_meV_per_atom": 74, "magnetic_order": "ferromagnetic", "kind_of_order_is_decided_in_this_method": false}, "notes_on_the_results": {"notes": ["Every transition is moved up by 1.74 eV, which makes the least direct gap 2.86 eV, as in HSE06. The band gap in HSE06 is 2.83 eV, and without phonons nothing is absorbed between the two.", "The transition across r²SCAN+U's least direct gap, at a point near k = (0, 0.79, 0.49), is weak: its Kane energy 2|p|²/m is 0.01 eV, as a mean over polarisations. No transition at that point up to 3.0 eV higher has a mean Kane energy of 1 eV.", "Some polarisation reaches 1 per μm at 2.86 eV, but from 3.06 to 3.94 eV none does, and only at 4.19 eV do they all. The first polarisation lies along a and the last at 25° from c, 65° apart. In between, the strongest absorption falls back to 0.00 per μm, at 3.20 eV.", "Up to 10 eV, the mean ε₂, smoothed by 0.1 eV, has 5 peaks, of which the lowest in energy and the most prominent are 0.61 at 4.5 eV, 2.7 at 6.2 eV, 1.7 at 7.0 eV and 2.3 at 8.1 eV.", "Sunlight (AM1.5G) offers 2.9 mA/cm² above the band gap of 2.83 eV, of which a film 500 nm thick on a mirror, with no reflection at its front, absorbs 1.0. With only the radiative loss of a perfect absorber with that gap, a film's efficiency would be 2.4%. That is as uncertain as the absorption near the edge.", "The shift exceeds the gap that it corrects, so the strength of the absorption near the edge is uncertain. Where that absorption is strong, the index is uncertain too, even at long wavelengths. In a magnet one shift for all transitions is crude, and those within an ion's own shell, which colour many such crystals, are missing.", "A weaker band lies below the main absorption, and the onset at 1 per μm may be either's.", "The remaining notes are on the crystal's structure and ground state.", "The magnetic order is undecided, since the lowest states are too close to rank with confidence.", "The crystal has moments on Pd, which has no U, and in our tests on such compounds the gap in r²SCAN+U was typically a third of HSE06's."]}, "run_times": {"this_property": ["HSE06 single point with band energies (9 atoms, 48 k-points, bands at 4 k-points, spin-polarised): 20 s on 16 vCPUs (AMD EPYC).", "r²SCAN+U single point with independent-particle optics (9 atoms, 240 k-points, 120-point k-mesh for the optics, 89 bands, k·p interpolation between the k-points, spin-polarised): 58 s on 16 vCPUs (Intel Xeon).", "r²SCAN+U single point with independent-particle optics (9 atoms, 240 k-points, 1 k-point for the optics, 23 empty bands, spin-polarised): 37 s on 16 vCPUs (Intel Xeon).", "Together these used 31 vCPU-minutes."]}}